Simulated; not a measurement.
{"formula": "LuPO4", "space_group": "I4_1/amd", "property": "the elastic constants, and the bulk, shear and Young's moduli, in HSE06+D3", "method": {"name": "small strains in HSE06, starting from the crystal as relaxed in HSE06+D3", "program": "dft", "run_in": "HSE06+D3", "as_run": ["The DFT code strained the relaxed crystal in HSE06+D3. Its stresses are corrected for a coarse k-mesh by runs of r²SCAN+rVV10."], "in_general": "The crystal is relaxed in HSE06, with D3 dispersion if its ground state is in HSE06+D3 or has layers, chains or molecules, and strained slightly along each independent direction, in its magnetic order. Each cell's atoms are relaxed on a coarse k-mesh, and r²SCAN's change of stress on a fine one corrects for that, except in magnetic, correlated or nearly gapless insulators. The moduli are Hill's means at 0 K. The DFT code relaxes the crystal and each strained cell's atoms, and gives the stresses. Our own scripts combine them and fit the constants."}, "notes": ["The DFT code strained the relaxed crystal in HSE06+D3. Its stresses are corrected for a coarse k-mesh by runs of r²SCAN+rVV10."], "caution": "Some of these results are doubtful; see the notes after them.", "structure": {"origin_choice": 2, "cell": {"a": 6.768, "c": 5.931}, "sites": [["Lu", "4a", 0, 0.75, 0.125], ["P", "4b", 0, 0.25, 0.375], ["O", "16h", 0, 0.0734, 0.2132]], "relaxed_in": "HSE06+D3", "starting_structure": "a measured one from the Crystallography Open Database"}, "values": {"bulk_modulus_in_HSE06+D3_in_GPa": 166, "shear_modulus_in_HSE06+D3_in_GPa": 76, "Young's_modulus_in_HSE06+D3_in_GPa": 197}, "notes_on_the_results": {"notes": ["Elastic constants in GPa (atoms relaxed under strains of about 1%, x along a and y in the plane of a and b): C₁₁ = 315, C₁₂ = 32.6, C₁₃ = 107, C₃₃ = 404, C₄₄ = 87.6, C₆₆ = 22.2.", "A polycrystal, by Hill's mean: bulk modulus 166 GPa, shear modulus 75.9 GPa, Young's modulus 197 GPa, Poisson's ratio 0.30. The crystal is so anisotropic that the mean is only a rough guide, since Reuss's and Voigt's bounds put the shear modulus between 59.8 and 91.9 GPa.", "Held at HSE06+D3's lattice and not its own, and with its atoms relaxed, r²SCAN+rVV10 gives a bulk modulus of 171 GPa and a shear modulus of 77.3 GPa."]}, "run_times": {"this_calculation": ["r²SCAN+rVV10 relaxation in a fixed cell for the elastic constants (12 atoms, 5×5×5 k-mesh, 3 steps): 12 s on 4 vCPUs (Intel Xeon).", "r²SCAN+rVV10 relaxation in a fixed cell for the elastic constants, 4 runs (12 atoms, 5×5×5 k-mesh): from 5 s (4 steps) to 10 s (5 steps) on 16 vCPUs (AMD EPYC), summing to 31 s.", "HSE06+D3 relaxation in a fixed cell for the elastic constants, 4 runs (12 atoms, 3×3×3 k-mesh): from 9 s to 12 s (both of those: 3 steps) on 16 vCPUs (AMD EPYC), summing to 43 s.", "r²SCAN+rVV10 single point for the elastic constants, 8 runs (12 atoms): from 4 s (3×3×3 k-mesh) to 8 s (5×5×5 k-mesh) on 4 vCPUs, summing to 45 s.", "Together these used 24 vCPU-minutes."]}}